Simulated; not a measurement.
{"formula": "Ga4SnSe7", "space_group": "Pc", "property": "relaxed structure and ground state", "method": {"name": "r²SCAN", "program": "ABINIT 10.8.3", "in_general": "The crystal is relaxed with density functional theory in ABINIT, a plane-wave PAW code, using r²SCAN, a meta-GGA functional, with spin. DFT starts from a learned potential's guess (PET-MAD or PET-OMat) where that lies near the starting structure, and from the starting structure too where the guess goes far. A few collinear magnetic orders are tried wherever a moment survives, and the relaxation keeps the starting symmetry unless such an order lowers it. All this is at 0 K, for perfectly ordered crystals, without zero-point energy, spin–orbit coupling, a Hubbard U or long-range dispersion forces. ABINIT's PAW files are the JTH set, which was made with PBE."}, "values": {"volume_Å3_per_atom": 27.06, "density_g_per_cm3": 4.86, "formation_energy_eV_per_atom": -0.677, "band_gap_eV": 2.09, "least_direct_gap_eV": 2.17, "magnetic_order": "none"}, "structure": {"cell": {"a": 7.641, "b": 6.74, "c": 13.151, "beta": 106.48}, "sites": [["Ga", "2a", 0, 0.0586, 0], ["Ga", "2a", 0.2468, 0.4257, 0.5061], ["Ga", "2a", 0.3687, 0.2462, 0.2408], ["Ga", "2a", 0.5008, 0.0703, 0.002], ["Sn", "2a", 0.844, 0.359, 0.192], ["Se", "2a", 0.09, 0.0561, 0.1924], ["Se", "2a", 0.2115, 0.2427, 0.9241], ["Se", "2a", 0.3685, 0.4179, 0.692], ["Se", "2a", 0.4816, 0.2676, 0.4362], ["Se", "2a", 0.6035, 0.0513, 0.1943], ["Se", "2a", 0.7295, 0.2618, 0.955], ["Se", "2a", 0.955, 0.2738, 0.434]], "relaxed_in": "r²SCAN", "starting_structure": "a measured one from the Crystallography Open Database", "before_relaxation": {"space_group": "Pc", "cell": {"a": 7.577, "b": 6.666, "c": 13.023, "beta": 106.68}, "sites": [["Ga", "2a", 0, 0.0616, 0], ["Ga", "2a", 0.2491, 0.4235, 0.5075], ["Ga", "2a", 0.3723, 0.2482, 0.2421], ["Ga", "2a", 0.5039, 0.0732, 0.0023], ["Sn", "2a", 0.8464, 0.3718, 0.1912], ["Se", "2a", 0.09, 0.0601, 0.1941], ["Se", "2a", 0.2121, 0.2449, 0.9241], ["Se", "2a", 0.3688, 0.412, 0.6948], ["Se", "2a", 0.4854, 0.2689, 0.439], ["Se", "2a", 0.6092, 0.056, 0.1958], ["Se", "2a", 0.7288, 0.2666, 0.9505], ["Se", "2a", 0.9546, 0.2755, 0.4351]]}}, "measured": ["Measured at an unlisted temperature: a = 7.577 Å, b = 6.666 Å, c = 13.023 Å and β = 106.68° (Luo et al., Chemistry of Materials, 2014; COD 4001921). The relaxed volume is 3.1% larger. In the measured cell, the relaxed fractional coordinates put every atom within 0.09 Å of its measured place."], "notes_on_the_results": {"notes": ["Relaxed Ga₄SnSe₇: space group Pc, 24 atoms in the primitive cell, 27.06 Å³ per atom, 4.86 g/cm³", "Neighbours: Ga1, Ga2, Ga3 and Ga4 have 4 Se at 2.35 to 2.48 Å [GaSe₄ tetrahedron, angles 102 to 120°]. Sn has 4 Se at 2.77 to 3.11 Å [SnSe₄, all to one side, with angles of 81, 83, 84 and 157°]. Se1, Se5, Se6 and Se7 have 2 Ga at 2.39 to 2.44 Å (101 to 106° apart) and 1 Sn at 2.77 to 3.11 Å. Se2 and Se4 have 3 Ga at 2.43 to 2.48 Å. Se3 has 2 Ga at 2.35 and 2.36 Å (103° apart). The shortest Ga–Sn distance is 3.63 Å and Ga–Ga 3.69 Å.", "Formation energy: −0.677 eV per atom, from α-Ga (space group Cmce), grey Sn (space group Fd-3m) and trigonal Se (space group P3_121).", "Magnetism: no moments survive from a start with parallel spins.", "Band gap (r²SCAN): 2.09 eV, indirect, from the zone-boundary point k = (0.5, 0, 0) to Γ. The least direct gap is 2.17 eV, at Γ. Here k is in the reciprocal axes of the conventional cell."]}, "run_times": {"this_calculation": ["The learned potential PET-MAD, first guess at the structure, which DFT may not use (24 atoms): 11 s on 4 vCPUs (AMD EPYC).", "ABINIT, r²SCAN single point, 2 runs (24 atoms): 9.3 min (12 k-points, spin-polarised, light settings) and 10 min (36 k-points) on 16 vCPUs (AMD EPYC).", "The learned potential PET-OMat, finite-difference Hessian to precondition DFT's relaxation (24 atoms): 10 s on 4 vCPUs (AMD EPYC).", "ABINIT, r²SCAN relaxation (24 atoms, 12 k-points, 4 steps): 43 min on 16 vCPUs (AMD EPYC).", "ABINIT, r²SCAN single point with band energies (24 atoms, 18 k-points, bands at 101 k-points): 20 min on 16 vCPUs (AMD EPYC).", "Together these used 22 vCPU-hours."]}}